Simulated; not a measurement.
{"formula": "TaW", "space_group": "Cm", "property": "phonon-limited electrical resistivity", "method": {"name": "Harmonic phonons and their coupling to the electrons by linear response in PBEsol, with spin–orbit coupling, and then the Boltzmann equation, whose result our own script scales to the converged plasma energy", "program": "dft", "known_error": "In our tests on 16 heavy metals it gave 0.6 to 1.3 times the measured resistivities, and typically 0.85 times."}, "notes": ["Its metals are perfectly ordered here, and a real alloy of them may not be. The resistivity is the ordered model's. Scattering by disorder is left out, and can far outweigh the phonons', so the disordered alloy's may be many times higher.", "The mesh of phonons stands for a supercell 12 Å wide. The electrons' smearing of 0.4 eV, with which the phonons were calculated, can hide a weak charge-density wave. For the sums over the Fermi surface, the phonons and their coupling were interpolated onto a much denser mesh.", "The resistivity that is given without an axis is the inverse of the conductivity's mean over directions, the mean free path is a mean too, and the plasma energy a root mean square.", "In our tests on 19 superconductors, which were without spin–orbit coupling, λ in PBEsol missed the value inferred from experiment by a factor of 1.4 on average.", "It's in PBEsol since we don't run r²SCAN's linear response with spin–orbit coupling."], "caution": "Some of these results are doubtful; see the notes after them.", "structure": {"cell": {"a": 10.266, "b": 3.217, "c": 6.451, "beta": 108.47}, "sites": [["Ta", "2a", 0, 0, 0], ["Ta", "2a", 0.0006, 0, 0.4938], ["Ta", "2a", 0.3249, 0, 0.659], ["W", "2a", 0.3265, 0, 0.1595], ["W", "2a", 0.6661, 0, 0.8334], ["W", "2a", 0.6676, 0, 0.3266]], "relaxed_in": "r²SCAN", "starting_structure": "a calculated one from the Alexandria database"}, "values": {"resistivity_300K_microohm_cm": 7.2, "principal_resistivity_300K_microohm_cm": [6.2, 6.2, 10], "directions_of_principal_resistivity": ["at 2° to c", "along b", "at 16° to a"], "resistivity_rise_300K_percent_per_K": 0.36, "resistivity_77K_microohm_cm": 1.1, "resistivity_of_8nm_wire_along_best_of_three_axes_300K_microohm_cm": 15, "current_weighted_mean_free_path_300K_nm": 12, "drude_lifetime_300K_fs": 15, "electronic_thermal_conductivity_by_wiedemann_franz_300K_W_per_m_K": 100, "plasma_energy_eV": 6.7, "principal_plasma_energy_eV": [5.6, 7.2, 7.2], "directions_of_principal_plasma_energy": ["at 16° to a", "at 2° to c", "along b"], "root_mean_square_fermi_speed_1e6_m_per_s": 0.67, "states_of_both_spins_at_fermi_level_per_eV_per_atom": 0.63, "electron_phonon_coupling_lambda": 0.3, "transport_electron_phonon_coupling": 0.28, "phonon_energy_below_which_half_of_the_transport_coupling_lies_meV": 18, "phonon_energy_below_which_half_of_the_resistivity_at_77K_lies_meV": 17}, "ground_state": {"method": "r²SCAN", "program": "dft", "energy_above_hull_meV_per_atom": 13, "magnetic_order": "none"}, "notes_on_the_results": {"notes": ["The values aren't for the structure given, but for the one to which it relaxes again in PBEsol without spin–orbit coupling, where its volume is 1.8% smaller.", "The density of states is averaged over much less than 0.1 eV, and a mean over that range differs from it.", "In μΩ cm, the resistivity is 1207 times the transport coupling, λ_tr, over the square of the plasma energy in eV, times 0.96 for how fully 300 K excites the phonons, and times 0.98 for the rest: the current favours the states that scatter least, and the bands change within kT of the Fermi level. The rise with temperature and the value at 77 K are by Ziman's formula, which at 77 K lay 10 to 80% above the full Boltzmann equation in our tests.", "The wire is a square one along b, the best of three directions at right angles, whose walls scatter every electron diffusely. Wires in other directions may differ: in our two tests on cubic metals, they gave up to 7% more in NiAl, and about twice as much in ReO₃.", "The mean free path isn't scaled to the converged plasma energy, and its convergence with the mesh for the Fermi surface wasn't checked. With an eighth of the points on the mesh for the Fermi surface, the resistivity comes out within 1%, and the wire's differs by under 1%. The full mesh's density of states is within 3% of the converged one. The phonons' own mesh wasn't refined. At q = (0, 0, 0.5), q = (0.5, 0.5, 0) and q = (1, 0, −0.5) in the reciprocal axes of the cell that is given, where a distortion would double the primitive cell, the phonons are merely interpolated, so an instability there could be missed.", "The remaining notes are on the crystal's structure and ground state.", "The crystal lies 13 meV per atom above another structure of this formula, one from OQMD in space group Imma."]}, "run_times": {"this_property": ["PBEsol single point, 2 runs (6 atoms): 10 s (108 k-points) and 37 s (972 k-points) on 4 vCPUs (Intel Xeon).", "PBEsol relaxation (6 atoms, 432 k-points, 6 steps): 16 s on 16 vCPUs (Intel Xeon).", "PBEsol+SOC DFPT electron–phonon coupling with its ground state, Boltzmann resistivity and Eliashberg equations (6 atoms, 432 k-points, 16-point q-mesh, 8,192-point fine k- and q-mesh): 4.0 h on 60 vCPUs (Intel Xeon).", "Together these used 242 vCPU-hours."]}}